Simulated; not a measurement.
{"formula": "Cs3Pu2O7", "space_group": "I4/mmm", "property": "magnetic ground state among collinear orders", "method": {"name": "r²SCAN", "program": "dft", "known_error": "On compounds of Ce, Yb and the actinides in our tests, it told rightly whether a magnet has a net moment or is an antiferromagnet in 29 of 41, and gave moments to 30 of 43 that have no magnetic order."}, "notes": ["The moments are spins alone, and a site's is that within a sphere whose radius is about 0.4 of its atom's shortest bond.", "A label such as O2 counts that element's sites, in the structure's order.", "The values with spin–orbit coupling rest on a further run, with no atom moved and the spins started along c. All the others leave it out. A small change in an actinide's spin doesn't show that the coupling matters little.", "A partly filled 5f shell has several states in r²SCAN, and a calculation can end in one that is up to 0.1 eV per atom above the lowest, with another gap and another ranking of the magnetic orders.", "The moments on plutonium are the spins alone, without the orbital moment, which opposes the spin and is usually as large or larger. The real moments on plutonium, and their order, may be quite different, or they may vanish.", "r²SCAN can give a metal moments that are too large, or that the real one lacks, and can choose the wrong order."], "caution": "Some of these results are doubtful; see the notes after them.", "values": {"magnetic_order": "antiferromagnetic", "kind_of_order_is_decided_in_this_method": false, "net_moment_μB_per_formula_unit": 0.0, "site_moments_μB": {"Pu": [2.41, -2.41], "O2": [0.18, -0.18], "O3": [0.11, -0.11]}, "with_spin_orbit": {"sizes_of_spin_moments_μB": {"Pu": 2.23, "O": {"from": 0.0, "to": 0.15}}}, "without_it_on_the_same_k_points": {"sizes_of_spin_moments_μB": {"Pu": 2.4, "O": {"from": 0.0, "to": 0.18}}}, "list_of_orders_from_another_structure_or_filling": [{"order": "spins opposed in all of the Pu–Pu pairs at 4.30 Å, half at 4.36 Å and half at 8.14 Å", "energy_meV_per_magnetic_atom": -63}, {"order": "spins opposed in none of the Pu–Pu pairs at 4.30 Å, half at 4.36 Å and half at 8.14 Å", "energy_meV_per_magnetic_atom": -31}, {"order": "spins opposed in all of the Pu–Pu pairs at 4.30 Å, none at 4.36 Å and none at 8.14 Å", "energy_meV_per_magnetic_atom": -12.4}, {"order": "the ground state's order (spins opposed in all of the Pu–Pu pairs at 4.30 Å, none at 4.36 Å and all at 8.14 Å)", "energy_meV_per_magnetic_atom": -12.3}, {"order": "spins opposed in all of the Pu–Pu pairs at 4.30 Å, all at 4.36 Å and half at 8.14 Å", "energy_meV_per_magnetic_atom": -7.1}, {"order": "parallel spins", "energy_meV_per_magnetic_atom": 0}]}, "structure": {"cell": {"a": 4.368, "c": 23.633}, "sites": [["Cs", "2a", 0, 0, 0], ["Cs", "4e", 0, 0, 0.1897], ["Pu", "4e", 0, 0, 0.4091], ["O", "2b", 0, 0, 0.5], ["O", "4e", 0, 0, 0.328], ["O", "8g", 0, 0.5, 0.0926]], "relaxed_in": "r²SCAN", "starting_structure": "a calculated one from the Alexandria database"}, "ground_state": {"method": "r²SCAN", "program": "dft", "energy_above_hull_meV_per_atom": 90}, "notes_on_the_results": {"notes": ["By their coarse meshes of k-points, the list's energies can be several meV off.", "The magnetic order is undecided, since the lowest states are too close to rank with confidence. One of them has a net moment of 5.0 μB per formula unit, and the values are for another. Spins are opposed in all of the Pu–Pu pairs at 4.30 Å and in none at 4.37 Å. The spins form alternating (001) layers, 4.3 to 7.5 Å apart. The pairs that O bridges at over 140° are Pu–O–Pu at 4.30 Å (180°), all opposed; and Pu–O–Pu at 4.37 Å (178°), all parallel.", "This is the lowest state found from 13 collinear starts. The list's distances and energies, per Pu, are from rougher runs with fewer k-points, on the structure to which parallel spins first relaxed. With the two compared states relaxed and with the full k-points, this state lies 3.2 meV per Pu below parallel spins. The order that is lowest in the list ends 6.2 meV per Pu above this one. The list leaves out further states, from 0.0 up.", "Parallel spins gain 69 meV per Pu on leaving the crystal's symmetry, under which the electrons share a degenerate level's orbitals equally. That comes from filling some of those orbitals rather than others, together with the distortion, and mostly from the filling if the atoms hardly move. The comparison of the orders allows for it.", "Spin–orbit coupling, which the search of orders leaves out, splits an f shell's levels by itself, so the real crystal may gain nothing by distorting.", "A distortion to a lower symmetry shifts atoms by up to 0.01 Å, which is averaged out in the structure that is given. Before that averaging, Pu has 6 O (1 at 1.92 and 5 at 2.15 to 2.20 Å).", "The list is from before parallel spins gained 69 meV per Pu, so its differences hold much of that gain, and aren't couplings of the spins.", "r²SCAN puts the filled 5f levels of plutonium too high and the empty ones too low, which can close a gap. Such salts are usually insulators, so the real crystal may well have a gap."]}}